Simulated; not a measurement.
{"formula": "Y4Zr3O12", "space_group": "P-1", "property": "spin–orbit splittings at the band edges", "method": {"name": "r²SCAN with spin–orbit coupling", "program": "dft", "known_error": "In our tests on 11 semiconductors with no atom heavier than tellurium, r²SCAN's split-off energies were typically 5% under the measured ones (in Carrier and Wei, arXiv:cond-mat/0403409), while its gaps are usually too narrow, and its spin splittings have had only one test against measurement (Sakano et al., arXiv:1205.3005)."}, "notes": ["The bands, and so the gap, were made self-consistent with spin–orbit coupling, with no atom moved.", "The crystal has an inversion, which with time reversal keeps every level twofold, so no band's spins are split.", "Coordinates of k are in the reciprocal axes of the conventional cell.", "The remaining notes are on the crystal's structure and ground state.", "The gap in r²SCAN is typically 20 to 30% too narrow, by our tests."], "values": {"r²SCAN_gap_without_the_coupling_eV": 4.71, "r²SCAN_gap_with_the_coupling_eV": 4.71, "valence_top_at": "near k = (0.04, 0.33, −0.28)", "conduction_bottom_at": "zone-boundary point k = (0.5, 0, 0)", "valence_spin_splitting_meV": 0, "valence_spin_splitting_coefficient_α_eV_Å": 0, "conduction_spin_splitting_meV": 0, "conduction_spin_splitting_coefficient_α_eV_Å": 0}, "structure": {"cell": {"a": 6.318, "b": 6.37, "c": 6.552, "alpha": 99.88, "beta": 98.48, "gamma": 99.61}, "sites": [["Y", "2i", 0.3027, 0.1345, 0.6097], ["Y", "2i", 0.3871, 0.6996, 0.8659], ["Zr", "1a", 0, 0, 0], ["Zr", "2i", 0.1518, 0.6025, 0.3301], ["O", "2i", 0.0224, 0.6787, 0.8824], ["O", "2i", 0.0787, 0.9126, 0.3046], ["O", "2i", 0.1716, 0.4303, 0.5747], ["O", "2i", 0.3138, 0.0662, 0.9406], ["O", "2i", 0.4113, 0.8115, 0.5656], ["O", "2i", 0.4137, 0.5837, 0.1795]], "relaxed_in": "r²SCAN", "starting_structure": "a calculated one from the Materials Project"}, "ground_state": {"method": "r²SCAN", "program": "dft", "energy_above_hull_meV_per_atom": 0, "magnetic_order": "none"}, "notes_on_the_results": {"notes": ["Without the coupling, neither edge is a threefold level that lies clear of the other bands, so no split-off energy is given."]}, "run_times": {"this_property": ["r²SCAN+SOC single point with band energies (19 atoms, 48 k-points, with a search for the band edges): 5.9 min on 16 vCPUs (AMD EPYC)."]}}